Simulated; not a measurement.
{"formula": "SrIrO3", "space_group": "C2/c", "property": "surface energy and work function", "of": {"face": "(1 1 0)", "terminations": ["half a plane of Sr2Ir2, with O at 0.14 Å beneath it as cut", "half a plane of Sr2Ir2, with O at 0.14 Å beneath it as cut"]}, "method": {"name": "r²SCAN on a slab", "program": "dft", "known_error": "In our r²SCAN tests on four faces of Fe and Ni, work functions were 0.25 to 1.0 eV too low, and Fe's mean surface energy matched measurement; other magnets' are untested."}, "notes": ["Those differ slightly, which adds to the error of any difference between the runs, and can by itself fail a check.", "The slab was started in the crystal's magnetic order, and no other was tried at the face.", "The surface stress is rough: in our test on one face of a metal, it went from 0.8 to 1.9 N/m with the mesh and the thickness.", "The moments are sizes, for each element's outermost atoms, however deep those lie. Each is within a sphere whose radius is about 0.4 of its atom's shortest bond, so a change in that bond at the face changes the value by that alone.", "The cut leaves half of one plane on each side, and a face that ends in a whole plane can have very different values.", "The cut breaks 20.3 Sr–O (2.46 to 3.05 Å) and 7.6 Ir–O (1.98 to 2.01 Å) bonds per nm², for the two new faces together.", "The slab's two sides end in the same planes, but their atoms may lie differently, so its energy and stress are their means, and any pair of numbers has one for each.", "The slab is bare and stoichiometric. A learned potential (PET-OMat) chose its cut and starting positions, from which r²SCAN relaxed it, with its middle held. A reconstruction may have been missed, and no other thickness was tried.", "The values leave out spin–orbit coupling.", "The remaining notes are on the crystal's structure and ground state.", "A real form can lie above another if it is made at high pressure or temperature. DFT can also misrank two forms, as r²SCAN puts rutile above anatase, and hcp Co above bcc.", "Without a U, r²SCAN can turn an insulating oxide or halide with moments into a metal.", "r²SCAN can give a metal moments that are too large, or that the real one lacks, and can choose the wrong order."], "caution": "The crystal's structure or ground state is in some doubt; see the notes after the results.", "values": {"mean_surface_energy_J_per_m2": 1.11, "work_function_eV": [3.87, 3.66], "mean_tensile_surface_stress_averaged_over_directions_N_per_m": 0.2, "outer_atoms_move_out_from_slab_middle_A": [{"Ir": -0.58, "Sr": -0.23}, {"Sr": -0.04, "Ir": -0.67}], "moment_within_spheres_of_topmost_atoms_μB": [{"Ir": 0.03}, {"Ir": 0.01}], "their_moment_within_spheres_in_the_crystal_μB": [{"Ir": 0.61}, {"Ir": 0.61}]}, "measured": ["Measured on SrIrO3 (orthorhombic perovskite, Pnma): work function 5.3 eV (film, XPS secondary electron cut-off)."], "structure": {"cell": {"a": 5.612, "b": 9.569, "c": 14.219, "beta": 93.4}, "sites": [["Sr", "4e", 0, 0.0079, 0.25], ["Sr", "8f", 0.0156, 0.3337, 0.6003], ["Ir", "4a", 0, 0, 0], ["Ir", "8f", 0.021, 0.336, 0.1538], ["O", "4e", 0, 0.4953, 0.25], ["O", "8f", 0.0773, 0.1491, 0.094], ["O", "8f", 0.1738, 0.0939, 0.8999], ["O", "8f", 0.1972, 0.403, 0.455], ["O", "8f", 0.231, 0.2644, 0.2646]], "relaxed_in": "r²SCAN", "starting_structure": "a calculated one from the Materials Project", "slab": {"atoms": 90, "thickness_A": 14.5, "surface_cell": {"a": 5.55, "b": 14.22, "gamma": 91.7}}}, "ground_state": {"method": "r²SCAN", "program": "dft", "energy_above_hull_meV_per_atom": 36, "magnetic_order": "ferromagnetic"}, "notes_on_the_results": {"notes": ["Another cut of this face gives 1.27 J/m², as the mean of its two sides.", "The remaining notes are on the crystal's structure and ground state.", "The crystal lies 36 meV per atom above another structure of this formula, one built by analogy with a form of CaIrO₃, in space group Cmcm.", "The ground state leaves out spin–orbit coupling, which is strong on Ir, and can change or remove the moments, and with them the order and any gap.", "A further run with spin–orbit coupling ended with markedly other moments than the ground state's, which may or may not be the coupling's doing."]}, "run_times": {"this_property": ["The learned potential PET-OMat, first guess at the structure, which DFT may not use (30 atoms): 12 s on 4 vCPUs (AMD EPYC).", "The learned potential PET-OMat, screening and relaxations of candidate slabs, 4 runs: from 3.0 min (at most 96 atoms, 1 face) to 11 min (at most 96 atoms, 10 faces) on 16 vCPUs (AMD EPYC), summing to 25 min.", "r²SCAN relaxation in a fixed cell, 4 runs (spin-polarised, cell with vacuum): from 2.8 min (60 atoms, 28 k-points, 8 steps) to 28 min (90 atoms, 21 k-points, 18 steps) on 16 vCPUs (AMD EPYC), summing to 48 min.", "r²SCAN single point, 2 runs (90 atoms, 40 k-points, spin-polarised, cell with vacuum): 6.3 to 6.5 min each on 32 vCPUs (AMD EPYC).", "r²SCAN single point, 5 runs (spin-polarised): from 2.5 min (60 atoms, 60 k-points, cell with vacuum) to 5.6 min (90 atoms, 40 k-points, cell with vacuum) on 16 vCPUs (AMD EPYC), summing to 17 min.", "r²SCAN single point (90 atoms, 40 k-points, spin-polarised, cell with vacuum): 25 min on 32 vCPUs (AMD EPYC).", "r²SCAN relaxation in a fixed cell (90 atoms, 21 k-points, spin-polarised, cell with vacuum, 8 steps): 1.8 h on 16 vCPUs (AMD EPYC).", "Together these used 72 vCPU-hours.", "These runs were for 5 cuts of its faces together."]}}